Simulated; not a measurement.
{"formula": "RbBi2Cl7", "space_group": "Cmmm", "property": "effective masses", "method": {"name": "r²SCAN+rVV10 without spin–orbit coupling or phonons, as the bare bands' conductivity masses, averaged over each edge's carriers at 300 K", "program": "The DFT code and BoltzTraP2 26.3.1", "known_error": "Without spin–orbit coupling, masses in compounds of Tl, Pb, Bi, Po or At can be far off, and in our tests on two lead chalcogenides were about four times the measured ones or more."}, "notes": ["A carrier's mass is the harmonic mean over directions.", "The distance to the next band is the least at one k-point, among the states within 0.1 eV of the edge.", "Spin–orbit coupling on its heavy atoms can change the masses markedly.", "Coordinates of k are in the reciprocal axes of the conventional cell.", "The remaining notes are on the crystal's structure and ground state.", "Without spin–orbit coupling, the gap in r²SCAN+rVV10 of a compound of Pb, Bi or Po can be far wider than the real one, as it is in PbTe and Bi₂Te₃.", "With spin–orbit coupling a gap in r²SCAN+rVV10 is usually too narrow, so it needn't be nearer the real one than the gap without."], "caution": "The crystal's structure or ground state is in some doubt; see the notes after the results.", "structure": {"cell": {"a": 8.647, "b": 13.656, "c": 5.359}, "sites": [["Rb", "2a", 0, 0, 0], ["Bi", "4j", 0, 0.298, 0.5], ["Cl", "2c", 0.5, 0, 0.5], ["Cl", "4i", 0, 0.2762, 0], ["Cl", "8q", 0.1875, 0.135, 0.5]], "relaxed_in": "r²SCAN+rVV10", "starting_structure": "a calculated one from the Alexandria database"}, "values": {"electron_mass_mₑ": 0.27, "electron_masses_by_direction_mₑ": {"along c": 0.1, "along a": 1.3, "along b": 1.8}, "electron_density_of_states_mass_mₑ": 0.6, "effective_density_of_conduction_states_at_300_K_per_cm3": 1.2e+19, "conduction_bottom_at": "zone-boundary point k = (0, 0, 0.5)", "distance_to_the_next_conduction_band_eV": 0.52, "hole_mass_mₑ": 0.6, "hole_masses_by_direction_mₑ": {"along c": 0.47, "along a": 0.69, "along b": 0.72}, "hole_density_of_states_mass_mₑ": 0.89, "effective_density_of_valence_states_at_300_K_per_cm3": 2.1e+19, "valence_top_at": "zone-boundary point k = (0.5, 0.5, 0.5)", "distance_to_the_next_valence_band_eV": 0.38}, "ground_state": {"method": "r²SCAN+rVV10", "program": "dft", "energy_above_hull_meV_per_atom": 57, "magnetic_order": "none"}, "notes_on_the_results": {"notes": ["The remaining notes are on the crystal's structure and ground state.", "The crystal lies 57 meV per atom above another structure of this formula, one built by analogy with a form of TlBi₂Cl₇, in space group P-1."]}, "run_times": {"this_property": ["r²SCAN+rVV10 single point with band energies (10 atoms, 32 k-points, bands at 36 k-points): 14 s on 4 vCPUs (Intel Xeon).", "r²SCAN+rVV10 single point with band energies, 5 runs (10 atoms, 32 k-points): from 7 s to 38 s (both of those: bands at 320 k-points) on 16 vCPUs, summing to 82 s.", "BoltzTraP2, band interpolation and Boltzmann transport (10 atoms, 4 bands, 709 irreducible k-points): 12 s on 4 vCPUs (AMD EPYC).", "Together these used 24 vCPU-minutes."]}}